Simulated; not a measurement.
{"formula": "Nb2O5", "space_group": "I4/mmm", "property": "vacancy", "of": {"defect": "O vacancy", "site": ["O", "8h", 0.0698, 0.0698, 0], "charge": 0}, "method": {"name": "r²SCAN supercell, relaxed in a fixed cell", "program": "dft", "known_error": "In 25 pure metals the vacancy's energy was 0.3 eV from the measured one on average and up to 1.1 eV off, and O's in twelve oxides 0.8 eV and up to 1.9; no alloy or metallic compound was checked, and of magnetic compounds only two oxides, whose O vacancies were 0.3 and 0.9 eV too high."}, "notes": ["It is in a supercell of 168 atoms that repeats every 11.4 Å.", "In the compound the chemical potential of O is at most its element's, and wherever it is lower, the vacancy costs less by as much.", "This functional tends to spread electrons that may really be localised, with a distortion and a deep level, and no starting structure was made to localise one.", "Only the neutral defect was calculated, though in a crystal with a gap a charged one may cost less.", "An element's sites are numbered in the order in which the structure lists them.", "The remaining notes are on the crystal's structure and ground state.", "A real form can lie above another if it is made at high pressure or temperature. DFT can also misrank two forms, as r²SCAN puts rutile above anatase, and hcp Co above bcc.", "The gap in r²SCAN is typically 20 to 30% too narrow, by our tests."], "caution": "Some of these results are doubtful; see the notes after them.", "values": {"formation_energy_with_its_atom_put_in_its_element_eV": 2.82, "the_same_with_no_atom_moved_eV": 5.8, "element_as": "O₂ molecules", "change_of_net_moment_muB": 0.0}, "structure": {"cell": {"a": 20.457, "c": 3.802}, "sites": [["Nb", "8i", 0.1313, 0, 0], ["Nb", "8i", 0.4003, 0, 0], ["Nb", "16l", 0.1351, 0.2662, 0], ["O", "8h", 0.0698, 0.0698, 0], ["O", "8h", 0.2061, 0.2061, 0], ["O", "8j", 0.0665, 0.5, 0], ["O", "8j", 0.3554, 0.5, 0], ["O", "16l", 0.0693, 0.2099, 0], ["O", "16l", 0.0687, 0.3475, 0], ["O", "16l", 0.2104, 0.3513, 0]], "relaxed_in": "r²SCAN", "starting_structure": "a calculated one from the Materials Project"}, "ground_state": {"method": "r²SCAN", "program": "dft", "energy_above_hull_meV_per_atom": 16, "magnetic_order": "none"}, "notes_on_the_results": {"notes": ["Of the sites that DFT relaxed, the cheapest is O1.", "Relaxing moves the nearest atoms: 2 Nb by 0.39 Å outwards on average. The distances that shorten by 0.4 Å or more, to under 3.6 Å, are 2 O–O from 4.18 to 3.47 Å.", "The crystal's gap in r²SCAN is 1.98 eV, and the vacancy leaves 2.0 electrons in the conduction band or near it. Electrons or holes crowd the band of so small a cell, and an estimate of that, 0.65 eV, has been taken off the energy. Even so, the vacancy's energy can lie 0.5 eV from a lone one's.", "A learned potential (PET-OMat) finds the crystal itself ready to distort, which may be its own error, so DFT started from the undistorted crystal. Other minima weren't looked for, and one may be lower. Also relaxed: O4, 0.18 eV higher (its largest move is O's 0.25 Å and its highest filled level lies about 2.6 eV above the valence band); O5, 1.07 eV higher (its largest move is Nb's 0.41 Å, its shortest new contact is Nb–O at 1.92 Å and its highest filled level lies about 2.5 eV above the valence band); O2, 1.28 eV higher (its largest move is Nb's 0.46 Å and its highest filled level lies about 2.2 eV above the valence band); O6, 2.59 eV higher; O7, 2.60 eV higher; O3, 3.15 eV higher.", "The remaining notes are on the crystal's structure and ground state.", "The crystal lies 16 meV per atom above another structure of this formula, a measured one (COD 1528678) in space group C2/c."]}, "run_times": {"this_property": ["Choice of a supercell: 2 s on 16 vCPUs (AMD EPYC).", "The learned potential PET-OMat, relaxations of a supercell with a vacancy (167 atoms, 7 defect positions): 6.1 min on 16 vCPUs (AMD EPYC).", "r²SCAN relaxation in a fixed cell, 12 runs (3 k-points): from 79 s (168 atoms, 6 steps) to 3.1 min (167 atoms, 11 steps) on 16 vCPUs (AMD EPYC), summing to 26 min.", "r²SCAN single point, 19 runs: from 15 s (56 atoms, 9 k-points) to 7.8 min (167 atoms, 3×3×3 k-mesh, spin-polarised) on 16 vCPUs (AMD EPYC), summing to 40 min.", "Together these used 19 vCPU-hours.", "Its runs, timed or not, include those on the perfect crystal, but not any shared ones behind its element's energy."]}}